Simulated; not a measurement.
{"formula": "TaZnAl", "space_group": "Amm2", "property": "plasma frequency and Fermi velocity", "method": {"name": "r²SCAN", "program": "The DFT code and BoltzTraP2 26.3.1", "known_error": "In our tests on 28 metals, its plasma frequencies missed the measured ones by 13% in the median and were mostly too high, most of all in the magnets Fe and FeSn, at 1.7 and 2.6 times the measured."}, "notes": ["BoltzTraP2 interpolated the bands from 1405 irreducible k-points. The sums over the Fermi surface are at 300 K, without spin–orbit coupling. The plasma frequency is Drude's, unscreened. All electrons are taken to have one mean free path λ, which isn't calculated. Correlations that make electrons heavier are left out."], "values": {"plasma_frequency_eV": 2.82, "rms_fermi_velocity_1e5_m_per_s": 5.03, "resistivity_times_mean_free_path_1e-16_ohm_m2": 32.2, "lowest_plasma_frequency_eV": 2.55, "highest_plasma_frequency_eV": 3.23, "resistivity_times_mean_free_path_along_best_axis_1e-16_ohm_m2": 26.5, "resistivity_times_mean_free_path_along_worst_axis_1e-16_ohm_m2": 37.1}, "structure": {"cell": {"a": 8.276, "b": 5.037, "c": 8.605}, "sites": [["Ta", "4c", 0.1906, 0, 0], ["Ta", "4c", 0.3149, 0, 0.3284], ["Zn", "2a", 0, 0, 0.4919], ["Zn", "2b", 0.5, 0, 0.8295], ["Zn", "4d", 0, 0.2402, 0.2515], ["Al", "4c", 0.2424, 0, 0.6661], ["Al", "4e", 0.5, 0.2433, 0.0737]], "relaxed_in": "r²SCAN", "starting_structure": "a calculated one from the Materials Project"}, "ground_state": {"method": "r²SCAN", "program": "dft", "energy_above_hull_meV_per_atom": 16, "magnetic_order": "none"}, "notes_on_the_results": {"notes": ["The plasma frequency is 3.23 eV along a, 2.63 along c and 2.55 along b, with a root mean square of 2.82. On their own k-mesh, these sums have 0.18 states per eV and atom at the Fermi level.", "The resistivity times λ is 26.5 × 10⁻¹⁶ Ω m² along a, 35.3 along c and 37.1 along b, with a harmonic mean of 32.2.", "The remaining notes are on the crystal's structure and ground state.", "The crystal lies 16 meV per atom above another structure of this formula, one from our own calculations in space group Cmcm."]}, "run_times": {"this_property": ["r²SCAN single point with band energies, 7 runs (12 atoms, 256 k-points): from 18 s (bands at 93 k-points) to 74 s (bands at 1,405 k-points) on 16 vCPUs (AMD EPYC), summing to 3.7 min.", "BoltzTraP2, band interpolation and Boltzmann transport, 4 runs (12 atoms, 4 bands): from 4 s (207 irreducible k-points) to 13 s (1,405 irreducible k-points) on 4 vCPUs (AMD EPYC), summing to 28 s.", "Together these used 61 vCPU-minutes."]}}